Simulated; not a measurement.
{"title": "On fluorinated wurtzite ZnO(10-10), with 11.9 F per nm², one Zn atom takes 1 PEt₃", "sort": "ligand addition", "process": "A model of a step in thermal atomic layer etching. Materials and reagents are varied systematically, so this pair needn't be a known or workable etch.", "surface": "fluorinated wurtzite ZnO(10-10), with 11.9 F per nm². The reacting atom is one of the top Zn atoms, chosen for its bonds to F. It starts with 4 F and 1 O as neighbours, of which no F is terminal.", "notation": "Each energy is that of its equation's right side less the left, so it's negative where energy is released. What isn't in square brackets is a gas. PEt₃ is triethylphosphine.", "series": [{"series": "On fluorides and fluorinated surfaces, a metal atom takes 1 PEt₃", "what_changes": "the surface", "here": "fluorinated wurtzite ZnO(10-10), with 11.9 F per nm²"}, {"series": "On fluorinated wurtzite ZnO(10-10), with 11.9 F per nm², one Zn atom takes 1 of a neutral base", "what_changes": "the ligand", "here": "PEt₃"}, {"series": "On fluorinated wurtzite ZnO(10-10), with 11.9 F per nm², one Zn atom takes one PEt₃ after another", "what_changes": "their number", "here": 1}], "method": {"slab": "The slab was cut from the bulk crystal, with 4 bilayers, of which the lowest 2 are held. Some of the top layer's O were each exchanged for two F, at places that were sought with the learned potential PET-MAD and ranked in r²SCAN+rVV10. That layer is an oxyfluoride, with about a quarter of the F below the surface. Its back has the same ending, which is held too. For this record DFT relaxed all but the 72 held atoms of the slab's 144 (Zn₆₄O₄₈F₃₂), in a periodic cell of 12.23 by 12.23 Å at 116° (1.34 nm²) that is 32.5 Å high.", "dft": "Plane-wave PAW DFT in our DFT code, with a cutoff of 570 eV (around which the plane waves fade out), the Γ point alone, Gaussian smearing of 0.02 eV and a dipole correction. Each gas is one molecule in a box, at the same cutoff. Structures were converged on r²SCAN+rVV10's own forces, to 0.03 eV/Å unless a doubt says otherwise, by our optimiser, in which a learned potential only chooses the next point. Each energy is then a single point with a search for lower electronic states, magnetic ones included. The values in HSE06-D3(BJ), rev-vdW-DF2, RPBE and ωB97M-V are such single points on r²SCAN+rVV10's structures, and not those methods' own minima or saddles. RPBE has no dispersion term, so can put a state that dispersion binds, as it does a large adsorbed molecule, far too high.", "search": "Each changed surface was searched with the potential PET-MAD-S 1.6, learned from r²SCAN without spin, with D3(BJ) added, in 144 to 624 relaxations from random starts, short hot dynamics, ligands placed anew and hops of anions. Only forms in which every ligand is whole and bonded to the reacting atom, and no other metal atom has moved by over 1.6 Å, were counted. Those counts include a deeper search, from new starts and with more moves of anions, for the surface without its Zn atom and 2 F. The vacancy was also searched without the limit on moves, which gained 0.1 eV at most. More starts were then made from these states' forms and their relatives' (with other ligands, or more or fewer, on this slab or a like one), and most were first relaxed and ranked with a second learned potential. Such a start led DFT to the given form of [the surface with 1 PEt₃ on its Zn atom]. This record's counts and times leave out that ranking, and the starts that weren't kept. Molecules' shapes and spins were searched with the learned potential OrbMol-v2. DFT relaxed the lowest one or few of each, and its own lowest is given. A lower form may exist."}, "known_errors": ["This sort of step hasn't been checked against measurements on surfaces.", "A search with twice the effort and another seed led DFT to a form of one of the changed surfaces over 0.1 eV lower in 11 of 46 repeated cases (by up to 1.33 eV). Those repeats were made without any deeper search. On halides, slabs with 1.5 to 2.1 times the atoms changed 12 cases' energies by 0.076 eV on average (2.1% of their mean size), and by at most 0.22. VASP, on the same structures and where it found the same total moments, changed 26 cases' energies by 0.035 eV on average (1.3% of their mean size), and by at most 0.18. A finer k-mesh changed 24 cases' energies by 0.007 eV on average (0.2% of their mean size), and by at most 0.08.", "With two or more ligands on the atom, one search alone can miss a far lower form. ", "Molecules and crystals passed our check of the changes between like cases, against measured or tabulated enthalpies, which include the vibrations that these energies lack. r²SCAN+rVV10's mean errors, with their shares of the enthalpies' mean size, were 0.17 eV (5%) for 19 sublimations of halides, 0.10 eV (9%) for 13 gaseous dimers and adducts, 0.31 eV (33%) for 9 gas reactions that each exchange two to four F for Cl (half of it from InF₃ alone) and 0.33 eV (35%) for 4 reactions that form gaseous acetylacetonates. In the first two groups its values mostly lie above the enthalpies. On r²SCAN+rVV10's structures the four shares were 4, 8, 50 and 52% in HSE06-D3(BJ); 11, 10, 39 and 46% in rev-vdW-DF2; 43, 42, 41 and 53% in RPBE; 4, 5, 35 and 24% in ωB97M-V.", "Energies are electronic ones, extrapolated to no smearing, with no zero-point, thermal or entropy terms and no spin–orbit coupling. They hold for this slab and coverage, and the slab's size wasn't varied for this case.", "These are differences between minima. No barrier was calculated, nor any decomposition of the ligands, and each gas is the one written molecule, though some would condense or form larger ones."], "values": [{"quantity": "energy to take up the last ligand", "definition": "[the starting surface] + PEt₃ → [the surface with 1 PEt₃ on its Zn atom]", "eV": {"r²SCAN+rVV10": -2.33, "HSE06-D3(BJ)": -2.05, "rev-vdW-DF2": -1.84, "RPBE": -0.54, "ωB97M-V": -2.2}, "agreement": "The 4 methods with dispersion agree on the sign, and span 0.49 eV, or 21% of r²SCAN+rVV10's value. RPBE, without dispersion, has the same sign as r²SCAN+rVV10."}, {"quantity": "energy for the atom to leave with its ligands", "definition": "[the surface with 1 PEt₃ on its Zn atom] → [the surface without its Zn atom and 2 F] + ZnF₂(PEt₃)", "eV": {"r²SCAN+rVV10": 3.82, "HSE06-D3(BJ)": 3.42, "rev-vdW-DF2": 2.98, "RPBE": 1.12, "ωB97M-V": 3.73}, "agreement": "The 4 methods with dispersion agree on the sign, and span 0.84 eV, or 22% of r²SCAN+rVV10's value. RPBE, without dispersion, has the same sign as r²SCAN+rVV10."}, {"quantity": "energy for the atom to leave as its plain halide", "definition": "[the starting surface] → [the surface without its Zn atom and 2 F] + ZnF₂", "eV": {"r²SCAN+rVV10": 2.76, "HSE06-D3(BJ)": 2.6, "rev-vdW-DF2": 2.21, "RPBE": 1.41, "ωB97M-V": 2.68}, "agreement": "The 4 methods with dispersion agree on the sign, and span 0.55 eV, or 20% of r²SCAN+rVV10's value. RPBE, without dispersion, has the same sign as r²SCAN+rVV10."}, {"quantity": "energy of the whole removal from this site", "definition": "[the starting surface] + PEt₃ → [the surface without its Zn atom and 2 F] + ZnF₂(PEt₃)", "eV": {"r²SCAN+rVV10": 1.49, "HSE06-D3(BJ)": 1.37, "rev-vdW-DF2": 1.14, "RPBE": 0.58, "ωB97M-V": 1.54}, "agreement": "The 4 methods with dispersion agree on the sign, and span 0.40 eV, or 27% of r²SCAN+rVV10's value. RPBE, without dispersion, has the same sign as r²SCAN+rVV10."}], "notes": ["With 1 PEt₃, 1 of the surface's own O has changed site. That state's energy includes this, on which the methods can differ much.", "With 1 PEt₃, the Zn atom has moved 4.7 Å from its site, and is already partly removed.", "Around the vacancy, 1 of the surface's own O has changed site. That state's energy includes this, on which the methods can differ much."], "states": {"about": "All of these are r²SCAN+rVV10's, unless a key names another method. An atom's number is its place in the cell, and a bonded neighbour is any atom within about 1.3 times the sum of the covalent radii. A slab's gap and edges are those of the whole thin slab at its k-points, surface states and underside included, so they aren't the material's own. Where a molecule has no bound empty level, its LUMO is a state of its box. The dipole is the whole cell's, and is positive where its positive end is on top. Numbers differ from state to state. Positions are those of the reacting atom, its ligands and their bonded neighbours, or of the atoms around a vacancy, with the vacuum along +z.", "each": [{"state": "the starting surface", "formula": "Zn₆₄O₄₈F₃₂", "bonded_neighbours_Å": {"Zn131": "F139 1.92, F144 1.94, F122 2.08, F107 2.23, O117 2.01"}, "bonds_that_tie_it_to_the_surface_Å": {"Zn131": [1.92, 1.94, 2.01, 2.08, 2.23]}, "bader_charges_e": {"Zn131": 1.46}, "gap_eV": {"r²SCAN+rVV10": 1.79, "HSE06-D3(BJ)": 3.08}, "band_edges_from_the_vacuum_eV": {"r²SCAN+rVV10": {"highest_filled": -7.93, "lowest_empty": -6.14}, "HSE06-D3(BJ)": {"highest_filled": -8.88, "lowest_empty": -5.8}}, "dipole_e_Å": -0.04, "positions_Å": "F107 -1.09 4.79 15.83; O117 0.61 7.13 16.27; F122 1.87 4.48 16.88; Zn131 0.19 5.58 17.47; F139 -0.90 4.21 18.26; F144 0.99 6.71 18.82"}, {"state": "the surface with 1 PEt₃ on its Zn atom", "formula": "Zn₆₄PC₆H₁₅O₄₈F₃₂", "other_starts_relaxed_by_dft_lie_higher_by_eV": [0.52, 0.64, 0.7, 0.82], "bonded_neighbours_Å": {"Zn131": "O126 1.94, F144 1.98, F138 2.05, P145 2.27"}, "bonds_that_tie_it_to_the_surface_Å": {"Zn131": [1.94, 1.98, 2.05]}, "ligands'_bonds_to_metal_atoms_Å": ["PEt₃: P145–Zn131 2.27"], "rise_from_its_starting_place_Å": 1.34, "bader_charges_e": {"Zn131": 1.16, "P145": 1.73, "sum over the ligands": 0.44}, "gap_eV": {"r²SCAN+rVV10": 1.83, "HSE06-D3(BJ)": 3.13}, "band_edges_from_the_vacuum_eV": {"r²SCAN+rVV10": {"highest_filled": -5.73, "lowest_empty": -3.9}, "HSE06-D3(BJ)": {"highest_filled": -6.65, "lowest_empty": -3.52}}, "dipole_e_Å": 1.63, "positions_Å": "O126 -0.71 10.16 17.06; Zn131 0.14 10.04 18.81; F138 2.20 10.02 18.71; F144 0.43 8.13 18.40; P145 -0.32 11.01 20.81; C146 -2.09 11.02 21.24; C147 -2.41 11.39 22.68; C148 0.26 12.72 20.98; C149 1.75 12.91 20.70; C150 0.55 10.02 22.07; C151 0.09 8.56 22.08; H152 -2.50 10.04 20.97; H153 -2.55 11.72 20.53; H154 -1.98 10.68 23.39; H155 -3.49 11.39 22.83; H156 -2.04 12.38 22.94; H157 0.00 13.05 22.00; H158 -0.33 13.32 20.29; H159 1.99 13.97 20.75; H160 2.37 12.38 21.42; H161 2.02 12.56 19.71; H162 0.40 10.49 23.05; H163 1.61 10.08 21.83; H164 -0.97 8.47 22.33; H165 0.66 7.99 22.81; H166 0.24 8.10 21.10"}, {"state": "PEt₃", "formula": "PC₆H₁₅", "other_starts_relaxed_by_dft_lie_higher_by_eV": [0.1], "bader_charges_e": {"P1": 1.51}}, {"state": "the surface without its Zn atom and 2 F", "formula": "Zn₆₃O₄₈F₃₀", "other_starts_relaxed_by_dft_lie_higher_by_eV": [0.12, 0.54, 0.57], "bonded_neighbours_Å": {"F141": "Zn113 2.04, Zn101 2.05, Zn132 2.16", "F122": "Zn110 1.92, Zn115 1.98", "Zn113": "O126 1.84, O97 1.94, F124 1.99, F141 2.04", "Zn112": "O127 1.84, O95 1.94, F124 1.99, F106 2.04", "Zn101": "O99 1.93, O79 1.94, O76 1.96, F141 2.05", "Zn135": "O128 1.86, O120 1.96, F139 1.93, F106 2.23", "Zn91": "O78 1.94, O96 1.94, O76 1.95, F106 2.04", "O117": "Zn90 1.93, Zn109 1.94, Zn132 1.97, Zn130 2.05"}, "gap_eV": {"r²SCAN+rVV10": 1.8, "HSE06-D3(BJ)": 3.09}, "dipole_e_Å": 0.03, "positions_Å": "Zn91 -0.54 4.08 14.19; Zn101 1.22 6.85 14.25; Zn112 -2.98 5.39 16.13; Zn113 -1.09 8.41 16.19; O117 2.30 10.07 16.04; F122 2.46 4.15 17.10; Zn135 -1.55 2.36 17.23; F141 0.70 7.43 16.14"}, {"state": "ZnF₂(PEt₃)", "formula": "ZnPC₆H₁₅F₂", "other_starts_relaxed_by_dft_lie_higher_by_eV": [0.11], "bonded_neighbours_Å": {"Zn1": "F3 1.79, F2 1.80, P4 2.34"}, "bader_charges_e": {"Zn1": 1.2, "F2": -0.76, "F3": -0.76, "P4": 1.68}, "homo_lumo_gap_eV": {"r²SCAN+rVV10": 5.2, "HSE06-D3(BJ)": 6.19}, "positions_Å": "Zn1 6.95 9.46 8.20; F2 6.15 8.82 9.67; F3 6.41 10.40 6.77; P4 9.26 9.09 8.26; C5 9.93 9.65 9.87; C6 9.33 8.86 11.03; C7 9.76 7.33 8.09; C8 11.25 7.05 8.28; C9 10.17 10.01 6.98; C10 9.70 11.46 6.89; H11 9.68 10.71 9.95; H12 11.02 9.58 9.85; H13 9.65 9.30 11.98; H14 8.24 8.87 11.00; H15 9.66 7.82 11.02; H16 9.16 6.77 8.81; H17 9.43 7.02 7.10; H18 11.86 7.60 7.56; H19 11.45 5.99 8.15; H20 11.58 7.32 9.29; H21 11.24 9.95 7.18; H22 9.98 9.49 6.03; H23 8.63 11.51 6.67; H24 9.89 12.00 7.82; H25 10.24 11.98 6.09"}, {"state": "ZnF₂", "formula": "ZnF₂", "bonded_neighbours_Å": {"Zn1": "F3 1.71, F2 1.71"}, "bader_charges_e": {"Zn1": 1.36, "F3": -0.68}}]}, "run_times": ["r²SCAN+rVV10 relaxation in our DFT code, with the learned potential PET-MAD choosing the steps, 13 runs (141 to 166 atoms): 41 to 233 s each on 16 vCPUs (AMD EPYC, AMD EPYC 9755, Intel Xeon, Intel Xeon 6975P-C).", "r²SCAN+rVV10 single point in our DFT code, with a search for lower electronic states, 13 runs (141 to 166 atoms): 67 to 236 s each on 16 vCPUs (AMD EPYC, AMD EPYC 9755, Intel Xeon, Intel Xeon 6975P-C).", "search for low forms with the learned potential PET-MAD and D3(BJ), 6 runs (141 to 166 atoms): 1,635 to 4,819 s each on 16 vCPUs (AMD EPYC).", "search for low forms with the learned potential PET-MAD and D3(BJ) (144 atoms): 1,918 s on 32 vCPUs (AMD EPYC).", "rev-vdW-DF2 single point in our DFT code, with a search for lower electronic states, 4 runs (141 to 166 atoms): 48 to 215 s each on 16 vCPUs (AMD EPYC, AMD EPYC 9755, Intel Xeon 6975P-C).", "RPBE single point in our DFT code, with a search for lower electronic states, 4 runs (141 to 166 atoms): 33 to 120 s each on 16 vCPUs (AMD EPYC, AMD EPYC 9755, AMD EPYC 9R45).", "HSE06-D3(BJ) single point in our DFT code, with a search for lower electronic states (144 atoms): 15 s on one H200.", "ωB97M-V single point in our DFT code, with a search for lower electronic states (144 atoms): 29 s on one H200.", "HSE06-D3(BJ) single point in our DFT code, with a search for lower electronic states (166 atoms): 21 s on one H100.", "ωB97M-V single point in our DFT code, with a search for lower electronic states (166 atoms): 39 s on one H100.", "search for a molecule's low forms with the learned potential OrbMol-v2, 3 runs (3 to 25 atoms): 10 to 55 s each on 8 vCPUs (AMD EPYC, Intel Xeon).", "r²SCAN+rVV10 relaxation of a molecule in our DFT code, with the learned potential OrbMol-v2 choosing the steps, 5 runs (3 to 25 atoms): 16 to 140 s each on 16 vCPUs (AMD EPYC, Intel Xeon).", "r²SCAN+rVV10 single point of a molecule in our DFT code, with a search for lower electronic states, 3 runs (3 to 22 atoms): 30 to 63 s each on 8 vCPUs (AMD EPYC).", "rev-vdW-DF2 single point of a molecule in our DFT code, with a search for lower electronic states, 2 runs (3 to 22 atoms): 16 to 40 s each on 8 vCPUs (AMD EPYC).", "RPBE single point of a molecule in our DFT code, with a search for lower electronic states, 2 runs (3 to 22 atoms): 10 to 18 s each on 8 vCPUs (AMD EPYC).", "HSE06-D3(BJ) single point of a molecule in our DFT code, with a search for lower electronic states (22 atoms): 15 s on one H200.", "ωB97M-V single point of a molecule in our DFT code, with a search for lower electronic states (22 atoms): 21 s on one H200.", "HSE06-D3(BJ) single point in our DFT code, with a search for lower electronic states, 2 runs (141 atoms): 345 to 509 s each on 16 vCPUs (AMD EPYC, Intel Xeon).", "ωB97M-V single point in our DFT code, with a search for lower electronic states, 2 runs (141 atoms): 937 to 1,202 s each on 16 vCPUs (AMD EPYC).", "r²SCAN+rVV10 single point of a molecule in our DFT code, with a search for lower electronic states, 2 runs (25 atoms): 83 to 99 s each on 16 vCPUs (Intel Xeon).", "rev-vdW-DF2 single point of a molecule in our DFT code, with a search for lower electronic states (25 atoms): 40 s on 16 vCPUs (AMD EPYC).", "RPBE single point of a molecule in our DFT code, with a search for lower electronic states (25 atoms): 20 s on 16 vCPUs (AMD EPYC).", "HSE06-D3(BJ) single point of a molecule in our DFT code, with a search for lower electronic states (25 atoms): 139 s on 16 vCPUs (Intel Xeon).", "ωB97M-V single point of a molecule in our DFT code, with a search for lower electronic states (25 atoms): 411 s on 16 vCPUs (Intel Xeon).", "HSE06-D3(BJ) single point of a molecule in our DFT code, with a search for lower electronic states (3 atoms): 22 s on 8 vCPUs (AMD EPYC).", "ωB97M-V single point of a molecule in our DFT code, with a search for lower electronic states (3 atoms): 60 s on 8 vCPUs (AMD EPYC)."]}